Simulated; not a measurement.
{"layers_of": "chd", "formula": "C6H8", "series": "Only the coverage changes.", "abbreviations": {"chd": "1,3-cyclohexadiene, C6H8"}, "face": "Rh(111)", "about": "Part of a network of reactions for the thermal atomic layer deposition of Rh on itself. The slab was cut from the crystal at rev-vdW-DF2's lattice (a = 3.811 Å), and is 6.6 Å thick, with its lowest 50% of atoms held. In rev-vdW-DF2's tests of this slab with Cl, CO and an adatom, a finer k-mesh than the energies' moved an energy of adsorption by up to 0.01 eV (0.6%), a wider cell (where the site was the same) by 0.04 eV (2.1%), and more held layers by 0.06 eV (3.0%), where the percentages are of those energies' mean size. The clean slab has no moment in rev-vdW-DF2, but r²SCAN+rVV10 has a magnetic state that is 3 meV an atom lower, which isn't used.", "method": "Plane-wave PAW DFT in our DFT code. rev-vdW-DF2 made the structures and vibrations, from starts that learned potentials proposed, and r²SCAN+rVV10, optB88-vdW and RPBE are single points on those structures. optB88-vdW is close kin to rev-vdW-DF2, so their agreement shows little. RPBE has no dispersion, so it binds large fragments too weakly, to the slab and to each other. A star marks what is adsorbed. Energies are electronic, with no zero-point energy unless they say so. PET-MAD ran with D3 dispersion. The slab is Rh64, with its lowest 32 atoms held, in a cell of 1.01 nm² by 25 Å, with a dipole correction. Its k-mesh is 2×2 shifted for structures and 3×3 shifted for energies, which are extrapolated from a Gaussian smearing of 0.2 eV. Each energy had a search for lower electronic states. rev-vdW-DF2's also tested for a magnet, and the other methods have spin only where it found one. Each layer is the lowest that was found with every copy whole and touching the slab, and with no atom of the slab over about 1.8 Å from its site. It has to repeat with the cell, so an order that doesn't fit is missed. Copies may not come within bonding distance, of about 1.25 single bonds, except by metal, Si or B atoms, or as bare P. Nothing here tests a layer against breaking up, or against a compound of the film. The cell holds only a few copies, and some counts can't pack evenly in it. So where the binding jumps, and by how much, depends on the cell as well as on the ligand. ", "known_errors": ["Against 9 binding energies of H, O and small molecules on Ru, Rh and Ir, derived from measurements, the mean absolute error was 0.33 eV (29% of the mean size) in rev-vdW-DF2, 0.49 (43%) in r²SCAN+rVV10, 0.33 (29%) in optB88-vdW and 0.29 (25%) in RPBE. In rev-vdW-DF2, all of them were too strong. RPBE's error is mostly that of NH₃ and two alkanes, which it binds too weakly or not at all. In rev-vdW-DF2, 7 differences between them of over 0.2 eV (0.61 on average) were 25% off, and 100% had the right sign. So rev-vdW-DF2 missed our pass mark (0.2 eV and 25%, with differences under 50% off and 85% right in sign). Trends between faces are barely tested. No measured case had a halogen, a precursor or a large ligand, or was on Mo or a compound.", "Against the 7 densest layers seen in vacuum on Ru and Rh, the mean absolute error was 0.10 of a layer (17% of the mean size) in rev-vdW-DF2, 0.14 (23%) in r²SCAN+rVV10, 0.10 (17%) in optB88-vdW and 0.08 (14%) in RPBE. Ours end where one more molecule binds by under 30 kT, partly at assumed temperatures, and Cl's and Br's were 56% and 31% too dense in rev-vdW-DF2, though slow sticking may limit the measured ones. Against 2 measured falls of binding with coverage on Ru, the mean absolute error was 0.18 eV (41% of the mean size) in rev-vdW-DF2, 0.15 (34%) in r²SCAN+rVV10, 0.18 (40%) in optB88-vdW and 0.07 (16%) in RPBE. So rev-vdW-DF2 met our pass mark (20% in the layers, and 0.2 eV and 50% in the falls). No measured case was of a large ligand, or on Mo or a compound.", "For 42 random fragments and faces, a search twice as long from another seed differed by 0.010 eV a copy on average over 216 counts (4% of their mean change with coverage), and 0.24 at worst, where no atom of the slab had moved by over 0.8 Å. Where one had, it was 0.037 eV a copy on average over 69 counts (11% of their mean change with coverage), and 0.23 at worst.", "In 54 random cases with no spin in the narrower cells, VASP's r²SCAN+rVV10 gave the changes in a copy's mean energy with coverage within 0.011 eV of this program's on average (2.4% of their mean size), and 0.05 eV at worst."], "search": "At each count the learned potential PET-MAD began 48 to 96 relaxations, of ordered and random arrangements and of changes to the lowest. Another learned potential also ranked the lowest, with short anneals. DFT relaxed up to 5 of each count, and a lower one may exist.", "reaction": "chd(g) → chd*", "how_to_read": "A further copy's energy is the mean for those added since the row before. Structures have z from the clean slab's highest atom, and leave out H. Distances between copies leave out H.", "clean_face_in_rev-vdW-DF2": {"sides_Å": [[10.78, 0.0], [-5.39, 9.34]], "repeats_of_its_smallest_cell": 16, "work_function_eV": 5.43, "highest_atoms_Å": "Rh -0.01 0.00 -2.17; Rh -1.35 2.34 -2.17; Rh -2.70 4.67 -2.17; Rh -4.05 7.00 -2.17; Rh 2.69 0.00 -2.17; Rh 1.34 2.34 -2.17; Rh -0.01 4.67 -2.17; Rh -1.35 7.01 -2.17; Rh 5.38 0.00 -2.17; Rh 4.04 2.34 -2.17; Rh 2.69 4.67 -2.17; Rh 1.34 7.01 -2.17; Rh 8.08 0.00 -2.17; Rh 6.73 2.34 -2.17; Rh 5.38 4.67 -2.17; Rh 4.04 7.01 -2.17; Rh -0.01 1.56 0.00; Rh -1.35 3.89 0.00; Rh -2.70 6.23 0.00; Rh -4.05 8.56 0.00; Rh 2.69 1.56 0.00; Rh 1.34 3.89 0.00; Rh -0.01 6.23 0.00; Rh -1.36 8.56 0.00; Rh 5.38 1.56 0.00; Rh 4.04 3.89 0.00; Rh 2.69 6.23 0.00; Rh 1.34 8.56 0.00; Rh 8.08 1.56 0.00; Rh 6.73 3.89 0.00; Rh 5.38 6.23 0.00; Rh 4.03 8.56 0.00"}, "layers": [{"copies": 1, "per_nm²": 1.0, "each_further_copy_eV": {"rev-vdW-DF2": -2.4, "r²SCAN+rVV10": -2.81, "optB88-vdW": -2.3, "RPBE": -0.7, "range": "2.11 eV, 103% of their mean size (0.51 eV without RPBE)", "signs": "agree"}, "in_rev-vdW-DF2": {"copies_by_their_bonds": {"C to 1 Rh (×4)": 1}, "bonds_to_the_slab_Å": {"C–Rh": "2.12 to 2.24"}, "mean_bader_charge_e": -0.1, "work_function_eV": 4.44, "largest_move_of_a_slab_atom_Å": 0.18, "structure_Å": "C -3.45 4.39 2.09; C -2.27 3.55 2.17; C -0.96 4.09 2.29; C -0.74 5.51 2.76; C -2.04 6.27 3.03; C -3.20 5.85 2.13"}}, {"copies": 2, "per_nm²": 2.0, "each_further_copy_eV": {"rev-vdW-DF2": -2.04, "r²SCAN+rVV10": -2.43, "optB88-vdW": -2.0, "RPBE": -0.14, "range": "2.29 eV, 139% of their mean size (0.43 eV without RPBE)", "signs": "agree"}, "mean_of_all_copies_eV": {"rev-vdW-DF2": -2.22, "r²SCAN+rVV10": -2.62, "optB88-vdW": -2.15, "RPBE": -0.42}, "in_rev-vdW-DF2": {"copies_by_their_bonds": {"C to 1 Rh (×4)": 2}, "bonds_to_the_slab_Å": {"C–Rh": "2.11 to 2.25"}, "to_the_nearest_other_copy_Å": "3.41", "mean_bader_charge_e": -0.2, "work_function_eV": 4.01, "largest_move_of_a_slab_atom_Å": 0.22, "structure_Å": "C -3.93 7.52 2.16; C -2.58 6.97 2.08; C -1.48 7.97 2.15; C -1.76 9.13 3.09; C -3.09 9.83 2.81; C -4.17 8.91 2.32; C 3.13 3.76 2.24; C 3.92 4.94 2.17; C 3.21 6.23 2.13; C 2.01 6.26 3.07; C 1.03 5.11 2.85; C 1.66 3.88 2.19"}}, {"copies": 3, "per_nm²": 3.0, "each_further_copy_eV": {"rev-vdW-DF2": -1.9, "r²SCAN+rVV10": -2.35, "optB88-vdW": -1.81, "RPBE": 0.41, "range": "2.76 eV, 171% of their mean size (0.54 eV without RPBE)", "signs": "differ, but only by RPBE's"}, "mean_of_all_copies_eV": {"rev-vdW-DF2": -2.11, "r²SCAN+rVV10": -2.53, "optB88-vdW": -2.04, "RPBE": -0.14}, "in_rev-vdW-DF2": {"copies_by_their_bonds": {"C to 1 Rh (×4)": 3}, "bonds_to_the_slab_Å": {"C–Rh": "2.11 to 2.26"}, "to_the_nearest_other_copy_Å": "3.41", "mean_bader_charge_e": -0.26, "work_function_eV": 3.76, "largest_move_of_a_slab_atom_Å": 0.15, "structure_Å": "C 10.08 2.11 2.09; C 9.03 1.10 2.11; C 7.64 1.43 2.24; C 7.22 2.77 2.80; C 8.40 3.68 3.12; C 9.59 3.52 2.18; C -2.84 10.03 2.09; C -1.45 9.63 2.11; C -1.04 8.27 2.25; C -1.98 7.23 2.81; C -3.36 7.80 3.13; C -3.82 8.91 2.19; C 2.14 4.23 2.09; C 1.80 5.64 2.11; C 2.78 6.67 2.24; C 4.14 6.36 2.81; C 4.34 4.89 3.13; C 3.60 3.94 2.19"}}, {"copies": 4, "per_nm²": 4.0, "each_further_copy_eV": {"rev-vdW-DF2": 2.21, "r²SCAN+rVV10": 2.15, "optB88-vdW": 2.04, "RPBE": 3.36, "range": "1.32 eV, 54% of their mean size (0.17 eV without RPBE)", "signs": "agree"}, "mean_of_all_copies_eV": {"rev-vdW-DF2": -1.03, "r²SCAN+rVV10": -1.36, "optB88-vdW": -1.02, "RPBE": 0.73}, "in_rev-vdW-DF2": {"copies_by_their_bonds": {"C to 1 Rh; C to 2 Rh; H to 1 Rh": 2, "C to 1 Rh (×4); H to 1 Rh": 1, "C to 1 Rh (×2); H to 1 Rh": 1}, "bonds_to_the_slab_Å": {"C–Rh": "2.06 to 2.48", "H–Rh": "1.78 to 2.02"}, "to_the_nearest_other_copy_Å": "3.19 to 3.36", "mean_bader_charge_e": -0.23, "work_function_eV": 3.6, "largest_move_of_a_slab_atom_Å": 0.27, "structure_Å": "C 8.71 1.98 3.15; C 8.37 2.68 1.88; C 7.17 3.56 2.05; C 7.44 4.59 3.13; C 7.64 3.84 4.47; C 8.34 2.51 4.33; C 0.69 9.48 2.13; C -0.74 9.24 2.23; C -1.21 7.90 2.36; C -0.28 6.77 2.73; C 1.12 7.22 3.12; C 1.61 8.42 2.36; C 4.03 3.71 3.29; C 3.29 4.02 2.04; C 2.03 3.24 1.92; C 1.14 3.38 3.16; C 1.92 2.90 4.41; C 3.39 3.19 4.36; C -6.20 6.92 3.22; C -5.73 7.42 1.90; C -4.38 8.03 2.01; C -4.29 9.08 3.10; C -4.56 8.39 4.45; C -5.65 7.36 4.37"}}, {"copies": 5, "per_nm²": 5.0, "each_further_copy_eV": {"rev-vdW-DF2": 3.54, "r²SCAN+rVV10": 3.48, "optB88-vdW": 3.42, "RPBE": 5.95, "range": "2.53 eV, 62% of their mean size (0.12 eV without RPBE)", "signs": "agree"}, "mean_of_all_copies_eV": {"rev-vdW-DF2": -0.12, "r²SCAN+rVV10": -0.39, "optB88-vdW": -0.13, "RPBE": 1.78}, "in_rev-vdW-DF2": {"copies_by_their_bonds": {"C to 1 Rh (×2); H to 1 Rh": 3, "C to 1 Rh; C to 2 Rh; H to 1 Rh": 1, "C to 1 Rh (×2)": 1}, "bonds_to_the_slab_Å": {"C–Rh": "2.06 to 2.47", "H–Rh": "1.90 to 1.95"}, "to_the_nearest_other_copy_Å": "2.77 to 3.01", "mean_bader_charge_e": -0.22, "work_function_eV": 3.77, "largest_move_of_a_slab_atom_Å": 0.41, "structure_Å": "C 5.05 5.95 3.25; C 5.85 6.13 2.04; C 7.15 5.40 1.96; C 7.93 5.39 3.27; C 7.06 5.20 4.54; C 5.63 5.62 4.42; C 2.16 3.66 3.78; C 2.47 3.93 2.35; C 3.56 3.06 1.88; C 4.78 2.88 2.78; C 4.46 2.75 4.29; C 3.06 3.12 4.63; C 0.43 6.09 3.36; C 0.48 6.81 2.08; C 1.76 7.54 1.86; C 2.15 8.43 3.04; C 2.04 7.72 4.41; C 1.12 6.54 4.43; C 7.94 2.18 3.19; C 8.71 2.17 1.92; C 10.02 1.48 2.04; C 10.75 2.08 3.22; C 10.00 1.77 4.53; C 8.53 1.97 4.38; C -4.23 8.65 3.35; C -3.55 9.01 2.08; C -2.14 8.54 2.08; C -1.45 9.18 3.27; C -2.04 8.61 4.58; C -3.53 8.49 4.49"}}], "denser_layers": "The search stopped once further copies bound over 3.5 eV more weakly than a lone one on PET-MAD. Beyond 3 in the cell further copies are unbound against chd(g) in every method, so those rows are forced packings. A real layer may saturate well before that.", "lower_structures": ["In rev-vdW-DF2, with 5 in the cell, a start in which a copy rose out of contact with the slab ended 1.39 eV a cell lower, so that layer is at best metastable."], "whether_the_methods_agree_on_further_copies": {"margin_eV": 0.05, "on_each_member's_sign": {"agree": 4, "disagree": 1}, "on_each_pair's_order": {"agree": 10, "disagree": 0}}, "run_times": ["a search for a fragment's layers with the learned potential PET-MAD (134 atoms): 2,264 s on 16 vCPUs (AMD EPYC).", "anneals by molecular dynamics, and relaxations with a learned potential, and not DFT, 5 runs (78 to 134 atoms): 86 to 135 s each on one shared H100.", "relaxations with a learned potential, and not DFT, 5 runs (78 to 134 atoms): 1 to 5 s each on one shared H100.", "rev-vdW-DF2 relaxation of a slab in our DFT code, 23 runs (64 to 134 atoms): 27 to 458 s each on 16 vCPUs (AMD EPYC).", "rev-vdW-DF2 single point on a slab in our DFT code, with a search for lower electronic states, 7 runs (64 to 134 atoms): 18 to 526 s each on 16 vCPUs (AMD EPYC).", "r²SCAN+rVV10 single point on a slab in our DFT code, with a search for lower electronic states, 6 runs (64 to 134 atoms): 101 to 274 s each on 16 vCPUs (AMD EPYC).", "optB88-vdW single point on a slab in our DFT code, with a search for lower electronic states, 6 runs (64 to 134 atoms): 40 to 105 s each on 16 vCPUs (AMD EPYC).", "RPBE single point on a slab in our DFT code, with a search for lower electronic states, 6 runs (64 to 134 atoms): 29 to 82 s each on 16 vCPUs (AMD EPYC)."]}